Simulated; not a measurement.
{"formula": "Sr2Cu2TeSeF2", "space_group": "P4mm", "property": "infrared spectrum", "method": {"name": "r²SCAN, from the harmonic vibrations at Γ and the Born charges", "program": "dft", "known_error": "In our tests of r²SCAN on 200 measured infrared and Raman lines of 41 crystals, half of the frequencies were within 1.6% and nine in ten within 7%, soft ones worst, but no intensity was compared with a measurement."}, "notes": ["By symmetry, the optical modes are 2B1, seen in Raman spectra alone; and 5A1 + 7E, seen in both Raman and infrared spectra.", "Only a few kinds of bond are examined in naming a mode's motion, so it may also stretch others.", "The lines are at their harmonic, transverse frequencies. Stability away from Γ wasn't calculated. Intensities are areas, averaged over directions and for a mole of the formula as it's written. A relative one has the largest as 100, and is null where symmetry forbids the line. Brackets give the direction of the field that is absorbed. Only the main shares of the kinetic energy are given.", "The values leave out spin–orbit coupling.", "The remaining notes are on the crystal's structure and ground state.", "r²SCAN puts Cu's and Ag's filled d levels too high, so such a compound's gap is typically 0.6 to 1.1 eV too narrow, and can close.", "With spin–orbit coupling a gap in r²SCAN is usually too narrow, so it needn't be nearer the real one than the gap without."], "caution": "Some of these results are doubtful; see the notes after them.", "structure": {"cell": {"a": 4.143, "c": 9.048}, "sites": [["Sr", "1a", 0, 0, 0], ["Sr", "1b", 0.5, 0.5, 0.3057], ["Cu", "2c", 0.5, 0, 0.6789], ["Te", "1a", 0, 0, 0.4965], ["Se", "1b", 0.5, 0.5, 0.8386], ["F", "2c", 0.5, 0, 0.1547]], "relaxed_in": "r²SCAN", "starting_structure": "a calculated one from the Open Quantum Materials Database"}, "values": {"infrared_active_lines": 12, "strongest_line_cm-1": 281, "its_intensity_km_per_mol": 652, "total_intensity_km_per_mol": 1853, "highest_polar_longitudinal_frequency_cm-1": 367, "lines": [{"frequency_cm-1": 19, "symmetry": "E (⊥ c)", "relative_intensity": 0, "raman_active": true, "kinetic_energy": "Cu 68%, Te 16%"}, {"frequency_cm-1": 73, "symmetry": "E (⊥ c)", "relative_intensity": 0, "raman_active": true, "kinetic_energy": "Cu 47%, Sr 40%"}, {"frequency_cm-1": 91, "symmetry": "A1 (∥ c)", "relative_intensity": 11, "raman_active": true, "kinetic_energy": "Sr 57%, Cu 18%"}, {"frequency_cm-1": 101, "symmetry": "B1", "relative_intensity": null, "raman_active": true, "kinetic_energy": "Cu 100%"}, {"frequency_cm-1": 112, "symmetry": "E (⊥ c)", "relative_intensity": 4, "raman_active": true, "kinetic_energy": "Sr 73%, Cu 17%"}, {"frequency_cm-1": 118, "symmetry": "E (⊥ c)", "relative_intensity": 50, "raman_active": true, "kinetic_energy": "Se 37%, Cu 22%, Te 21%", "motion": "stretches Cu–Se"}, {"frequency_cm-1": 135, "symmetry": "A1 (∥ c)", "relative_intensity": 13, "raman_active": true, "kinetic_energy": "Cu 48%, Te 41%"}, {"frequency_cm-1": 146, "symmetry": "A1 (∥ c)", "relative_intensity": 7, "raman_active": true, "kinetic_energy": "Se 57%, Sr 25%", "motion": "stretches Cu–Se"}, {"frequency_cm-1": 147, "symmetry": "E (⊥ c)", "relative_intensity": 2, "raman_active": true, "kinetic_energy": "Se 34%, Te 28%, Cu 23%"}, {"frequency_cm-1": 176, "symmetry": "A1 (∥ c)", "relative_intensity": 1, "raman_active": true, "kinetic_energy": "Sr 68%, Se 18%"}, {"frequency_cm-1": 226, "symmetry": "E (⊥ c)", "relative_intensity": 95, "raman_active": true, "kinetic_energy": "F 83%, Sr 17%", "motion": "stretches Sr–F"}, {"frequency_cm-1": 227, "symmetry": "B1", "relative_intensity": null, "raman_active": true, "kinetic_energy": "F 100%", "motion": "stretches Sr–F"}, {"frequency_cm-1": 281, "symmetry": "A1 (∥ c)", "relative_intensity": 100, "raman_active": true, "kinetic_energy": "F 85%", "motion": "stretches Sr–F"}, {"frequency_cm-1": 289, "symmetry": "E (⊥ c)", "relative_intensity": 1, "raman_active": true, "kinetic_energy": "F 97%", "motion": "stretches Sr–F"}]}, "ground_state": {"method": "r²SCAN", "program": "dft", "energy_above_hull_meV_per_atom": 31, "magnetic_order": "none"}, "notes_on_the_results": {"notes": ["The second strongest line, at 226 cm⁻¹, is 95% as strong as the strongest, so a small error could make them change places.", "The Born charges, as means over directions and each element's atoms, are 2.86 for Sr, 0.82 for Cu, −1.82 for Te, −2.09 for Se and −1.72 for F. A line's dipole needn't follow from the mean Born charges, since their principal values run from 0.39 to 1.15 for Cu, from −2.10 to −1.26 for Te, from −2.46 to −1.36 for Se and from −2.38 to −1.36 for F.", "The lowest vibration at Γ, at 19 cm⁻¹, is too near zero to tell whether the crystal would distort.", "In this method a strain lowers the structure's energy, so it is mechanically unstable, and these values are for it undistorted."]}, "run_times": {"this_property": ["r²SCAN DFPT Γ-point phonons, permittivity and Born charges with their ground state (8 atoms, 100 k-points, 324-point k-mesh for the density and further k-points of its own for the field's response): 37 s on 16 vCPUs (AMD EPYC)."]}}